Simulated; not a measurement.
{"formula": "LiInSe2", "space_group": "I-42d", "property": "electric field gradients and quadrupole couplings", "method": {"name": "r²SCAN+rVV10", "program": "dft", "known_error": "In our tests on 74 crystals, 83 quadrupole couplings of various elements lay typically 10% from the measured ones, and within 25% four times in five, though small ones can be far off."}, "notes": ["The gradients are for atoms at rest. Vzz is the tensor's principal value of largest size. A coupling is the size of eQVzz/h, for the isotope's tabulated quadrupole moment Q (Stone, IAEA, INDC(NDS)-0833, 2021).", "Spin–orbit coupling is left out, which can move the gradients at and beside In. In our tests it moved some heavy elements' by next to nothing, and Bi's in Bi₂Se₃ by over half.", "The remaining notes are on the crystal's structure and ground state.", "The gap in r²SCAN+rVV10 is typically 20 to 30% too narrow, by our tests."], "values": {"sites": {"Li": {"Vzz_1e21_V_per_m2": 0.023, "asymmetry": 0.0, "isotope": "7Li", "quadrupole_coupling_size_MHz": 0.022, "highest_NQR_line_MHz": 0.011}, "In": {"Vzz_1e21_V_per_m2": 0.148, "asymmetry": 0.0, "Vzz_axis": "along c", "isotope": "115In", "quadrupole_coupling_size_MHz": 2.76, "highest_NQR_line_MHz": 0.46}, "Se": {"Vzz_1e21_V_per_m2": -23.3, "asymmetry": 0.65}}}, "structure": {"cell": {"a": 5.948, "c": 11.687}, "sites": [["Li", "4a", 0, 0, 0], ["In", "4b", 0, 0, 0.5], ["Se", "8d", 0.241, 0.25, 0.125]], "relaxed_in": "r²SCAN+rVV10", "starting_structure": "a calculated one from the Materials Project"}, "ground_state": {"method": "r²SCAN+rVV10", "program": "dft", "energy_above_hull_meV_per_atom": 0, "magnetic_order": "none"}, "notes_on_the_results": {"notes": ["By Löwdin's projections, In's p orbital along the axis of Vzz holds 0.52 electrons, and the two across it 0.52 each on average. These counts move charge from anions to cations, so they compare only between sites with like neighbours, and to about 0.03 electron. In our tests an imbalance of under 0.2 electron followed the gradient poorly."]}, "run_times": {"this_property": ["r²SCAN+rVV10 single point with electric field gradients (8 atoms, 200 k-points): 15 s on 4 vCPUs (AMD EPYC).", "r²SCAN+rVV10 single point (8 atoms, 200 k-points): 27 s on 4 vCPUs (AMD EPYC).", "Together these used 2.8 vCPU-minutes."]}}